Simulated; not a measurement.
{"formula": "Rb2CrCl3F", "space_group": "Immm", "property": "magnetic ground state among collinear orders", "method": {"name": "r²SCAN+U+rVV10 (U = 1 eV on Cr)", "program": "dft", "known_error": "On oxides and halides with a U in our tests, it told rightly whether a magnet has a net moment or is an antiferromagnet in 158 of 184, missed measured ordered moments by 0.3 μB on average, and gave an order to 10 of 11 that really have none. Its competing phases and elements may have used any of our builds. Put on one zero, their energies agreed within 0.13 meV per atom in nine of ten, but about one magnetic run in fifty ended in another state."}, "notes": ["The moments are spins alone, and a site's is that within a sphere whose radius is about 0.4 of its atom's shortest bond.", "In our tests on five chlorides and bromides, the gap in r²SCAN with a U was up to 1.5 eV too narrow. We have tested no fluoride, whose gap may be several eV too narrow."], "caution": "Some of these results are doubtful; see the notes after them.", "values": {"magnetic_order": "antiferromagnetic", "kind_of_order_is_decided_in_this_method": true, "net_moment_μB_per_formula_unit": 0.0, "site_moments_μB": {"Cr": [3.12, -3.12]}, "list_of_orders": [{"order": "the ground state's order (spins opposed in all of the Cr–Cr pairs at 4.01 Å, none at 5.20 Å and half at 8.95 Å)", "energy_meV_per_magnetic_atom": -14.3}, {"order": "spins opposed in all of the Cr–Cr pairs at 4.01 Å, all at 5.20 Å and half at 8.95 Å", "energy_meV_per_magnetic_atom": -11.8}, {"order": "spins opposed in none of the Cr–Cr pairs at 4.01 Å, none at 5.20 Å and all at 8.95 Å", "energy_meV_per_magnetic_atom": 0.0}, {"order": "parallel spins", "energy_meV_per_magnetic_atom": 0}]}, "structure": {"cell": {"a": 4.012, "b": 5.201, "c": 16.649}, "sites": [["Rb", "4i", 0, 0, 0.3509], ["Cr", "2a", 0, 0, 0], ["Cl", "2d", 0.5, 0, 0.5], ["Cl", "4i", 0, 0, 0.155], ["F", "2b", 0, 0.5, 0.5]], "relaxed_in": "r²SCAN+U+rVV10 (U = 1 eV on Cr)", "starting_structure": "a calculated one from the Alexandria database"}, "ground_state": {"method": "r²SCAN+U+rVV10", "program": "dft", "energy_above_hull_meV_per_atom": 19}, "notes_on_the_results": {"notes": ["By their coarse meshes of k-points, the list's energies can be several meV off.", "The lowest calculated mixture of competing phases rests on the fitted energy of Cr, with which that metal's compounds are usually off by 0.1 eV for each of its atoms, and seldom by over 0.3. Alloys and other metal-rich compounds of Cr are left out in r²SCAN+U+rVV10, and one of them might lower the mixture.", "Spins are opposed in all of the Cr–Cr pairs at 4.01 Å and in none at 5.20 Å. The spins form alternating (101) layers, 3.9 Å apart. The pairs that Cl or F bridges at over 140° are Cr–F–Cr at 4.01 Å (180°), all opposed; and Cr–Cl–Cr at 5.20 Å (180°), all parallel.", "This is the lowest state found from five collinear starts. The list's distances and energies, per Cr, are from rougher runs with fewer k-points, on the structure relaxed from parallel spins. With the full k-points, and relaxed only where that promised a gain, this state lies 14.3 meV per Cr below parallel spins. Relaxing this order promised next to no gain, so its structure is the one to which the parallel start relaxed. The list leaves out further states, from +2.0 up.", "The electrons with a U may settle in several states, and this is the lowest that a search found in this cell."]}}